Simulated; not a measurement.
{"formula": "HgZnSe2", "space_group": "I-42d", "property": "doping limits", "method": {"name": "r²SCAN+rVV10 supercells of the charged native defects, at one k-point, corrected for their size, and set against HSE06's band edges", "program": "VASP 6.6.1, with our DFT code for the band edges and the permittivity, and pydefect 0.10.1 for the correction", "known_error": "Where two crystals' limits differed by 0.75 eV or more, the one with the lower value had reached the higher measured carrier density in 26 of 26 p-type pairs, mostly against three oxides, and 36 of 47 n-type ones, and in wide gaps the limits can be too hopeful by 0.7 eV or more."}, "notes": ["A limit is the Fermi level at which the first of these native defects costs nothing, and says nothing of whether a dopant dissolves or is shallow."], "caution": "Some of these results are doubtful; see the notes after them.", "values": {"host_band_gap_eV": 1.0, "p_type_limit_above_valence_band_eV": -0.33, "n_type_limit_below_conduction_band_eV": -0.37, "growth_for_these_limits": "the best for each doping"}, "structure": {"cell": {"a": 5.914, "c": 11.631}, "sites": [["Hg", "4a", 0, 0, 0], ["Zn", "4b", 0, 0, 0.5], ["Se", "8d", 0.2815, 0.25, 0.125]], "relaxed_in": "r²SCAN+rVV10", "starting_structure": "a calculated one from the Alexandria database"}, "ground_state": {"method": "r²SCAN+rVV10", "program": "our DFT code", "energy_above_hull_meV_per_atom": 17, "magnetic_order": "none"}, "notes_on_the_results": {"notes": ["The limits are from vacancies of Hg, Zn and Se; interstitial Hg, Zn and Se; the antisites Se on Hg, Se on Zn, Hg on Se and Zn on Se. Net charges are in brackets, with any spin. With its electrons paired, each is taken at its usual charges, or, if it has none, at growing charges of both signs, up to one that is too great for it, and beyond 4 only as far as its ions' full charges lead. Unpaired electrons are tried where one of those states has a level for them. A listed state needn't be the defect's stable one anywhere in the gap, and at a high charge may include carriers that the host traps beside it. The supercell has 48 atoms, and its images lie 11.0 Å apart. There, at one mean-value k-point, away from Γ, VASP relaxed 42 defect structures with PBEsol, and then, with r²SCAN+rVV10, each defect's best at each charge that it held. A relaxation stops, often at its first step in the second functional, once it is predicted to gain under 4 meV more in the first or 8 meV in the second, and that gain is counted. One that runs out of steps may have up to 50 meV left. The size correction (after Kumagai and Oba) uses a static permittivity of 14.5 to 17.3 by axis, from our DFT code's perturbation theory with r²SCAN. That functional gives this crystal a direct gap of only 0.48 eV, so the permittivity is a rough one, from a coarse k-mesh that avoids the points of high symmetry.", "Aligned by the mean electrostatic potential, HSE06's valence-band top lies 0.28 eV below r²SCAN+rVV10's, and its conduction-band bottom 0.29 eV above r²SCAN+rVV10's, whose gap is 0.44 eV with the supercell's settings. These values leave out spin–orbit coupling, which narrows the ground state's gap by 0.08 eV. The chemical potentials are bounded by the crystal's competing phases, calculated in our DFT code with r²SCAN+rVV10 at 0 K. Any lower form of its own formula is ignored. These energies put the crystal 17 meV per atom above its competing phases of other formulas, which is within the functional's error, so it is taken as level with them, which narrows the chemical potentials' range or fixes them.", "p-type limit: −0.33 eV, counted from the valence-band top into the gap, and so inside the band. Only with the Fermi level there would interstitial Zn (2+) cost nothing. This is with chemical potentials, counted from the elements at 0 K, of −0.51 eV for Hg, −1.66 eV for Zn and 0.00 eV for Se, in equilibrium with elemental Se, solid HgSe from the Materials Project and solid ZnSe from the Materials Project.", "In that growth, with the Fermi level at the valence-band top, the formation energies, in the order in which the donors would pin it, are 0.65 eV for interstitial Zn (2+), 0.89 eV for Se on Zn (2+), 0.94 eV for Hg on Se (2+), 0.96 eV for interstitial Hg (2+), 0.97 eV for the Se vacancy (2+), 1.08 eV for Se on Hg (2+), 2.48 eV for Zn on Se (4+), 1.12 eV for Se on Zn (+, spin 1/2), 1.12 eV for Se on Hg (+, spin 1/2) and 2.59 eV for Zn on Se (2+). Interstitial Zn (2+) has 4 Se at 2.50 to 2.53 Å and 1 Zn at 3.04 Å.", "n-type limit: −0.37 eV, counted from the conduction-band bottom into the gap, and so inside the band. Only with the Fermi level there would the Zn vacancy (2−) cost nothing. This is with chemical potentials, counted from the elements at 0 K, of 0.00 eV for Hg, −1.15 eV for Zn and −0.51 eV for Se, in equilibrium with elemental Hg, solid HgSe from the Materials Project and solid ZnSe from the Materials Project.", "In that growth, with the Fermi level at the conduction-band bottom, the formation energies, in the order in which the acceptors would pin it, are 0.74 eV for the Zn vacancy (2−), 0.88 eV for the Hg vacancy (2−), 2.12 eV for the Se vacancy (2−), 3.26 eV for Hg on Se (2−), 1.99 eV for the Se vacancy (−, spin 1/2), 4.30 eV for interstitial Se (2−), 4.39 eV for Zn on Se (2−), 2.70 eV for Hg on Se (−, spin 1/2) and 3.79 eV for Zn on Se (−, spin 1/2). Where a defect costs more at a greater charge, by these energies it never takes that charge with the Fermi level in the gap. Around the Zn vacancy (2−), its 4 nearest Se (at first 2.44 Å away) move about 0.2 Å inwards.", "Se on Hg (4+), Se on Hg (3+), Se on Zn (4+), Se on Zn (3+), Hg on Se (4+), Hg on Se (3+) and the Zn vacancy (−) are left out, since each doesn't hold that charge here, and takes electrons from the valence band or from distant atoms. Interstitial Se (−), Hg on Se (4−), Hg on Se (3−), Zn on Se (4−) and Zn on Se (3−) are left out, since each doesn't hold that charge here, and gives electrons to the conduction band or to distant atoms. Whether a defect holds a charge was tested only in PBEsol or r²SCAN, so a state that is left out might be held with the Fermi level between r²SCAN's band edge and HSE06's. Both limits lie beyond r²SCAN's own band edges, so such a state could pin the Fermi level sooner.", "The remaining notes are on the crystal's structure and ground state.", "Only estimates put some other structures of this formula higher, so one may still be lower. They rest partly on a stored DFT result in our DFT code's r²SCAN, shifted by a fit to the scale of our DFT code's r²SCAN+rVV10, and partly on a structure that a learned potential relaxed, and DFT didn't.", "In r²SCAN+rVV10, a gap as narrow as this crystal's is often half the real one, or less."]}, "run_times": {"this_property": ["Our DFT code, r²SCAN single point, 2 runs (8 atoms): 8 s (75 k-points) and 15 s (200 k-points) on 4 vCPUs (AMD EPYC).", "Our DFT code, r²SCAN single point with band energies, 2 runs (8 atoms, 147 k-points): 8 s (bands at 3 k-points) and 23 s (bands at 70 k-points) on 4 vCPUs (AMD EPYC).", "Our DFT code, HSE06 single point (8 atoms, 75 k-points): 44 s on 16 vCPUs (Intel Xeon).", "Our DFT code, r²SCAN single point with band energies (8 atoms, 5×5×5 k-mesh, bands at 4 k-points): 14 s on 4 vCPUs (Intel Xeon).", "Our DFT code, r²SCAN DFPT permittivity and Born charges with their ground state (8 atoms, 75 k-points): 23 min on 4 vCPUs (Intel Xeon).", "Our DFT code, r²SCAN DFPT Γ-point phonons with their ground state (8 atoms, 75 k-points): 12 min on 16 vCPUs (Intel Xeon).", "pydefect, finite-size charge corrections, 61 runs: 2 to 3 s each on 4 vCPUs, summing to 2.4 min.", "Its runs, timed or not, include those on the perfect crystal, and any on an element, but not those behind its hull of competing phases."]}}